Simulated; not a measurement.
{"formula": "Tl2Bi2US6", "space_group": "C2/m", "property": "Bader charges", "method": {"name": "r²SCAN+rVV10, with Bader's analysis of the density", "program": "our DFT code", "known_error": "In our tests on over 100 crystals, our DFT code's and VASP's mean charges of an element differed by 0.01 e in the median, and by about 0.3 e at most, in perchlorates, where our DFT code's match a calculation with all the electrons."}, "notes": ["A Bader charge is not an oxidation state: in a salt it's usually smaller, and in an alloy it also counts how the atoms share the space.", "Our own script averages the atoms' charges, and gives any maximum of the density on a bond between two like atoms of a non-metal or metalloid to those atoms.", "The values leave out spin–orbit coupling.", "The remaining notes are on the crystal's structure and ground state.", "A partly filled 5f shell has several states in r²SCAN, and a calculation can end in one that is up to 0.1 eV per atom above the lowest, with another gap and another ranking of the magnetic orders.", "The ground state's moments on uranium are the spins alone, without the orbital moments that spin–orbit coupling brings. The real moments on uranium, and their order, may be quite different, or they may vanish.", "r²SCAN puts the filled 5f levels of uranium too high and the empty ones too low, so the real gap may be much wider than r²SCAN's.", "The ground state's two gaps alone don't show whether spin–orbit coupling has inverted the bands.", "With spin–orbit coupling a gap in r²SCAN+rVV10 is usually too narrow, unless the bands are inverted, so it needn't be nearer the real one than the gap without.", "r²SCAN+rVV10 can choose the wrong magnetic order, or give one to a crystal that really has none."], "caution": "The crystal's structure or ground state is in some doubt; see the notes after the results.", "structure": {"cell": {"a": 7.04, "b": 12.177, "c": 7.763, "beta": 108}, "sites": [["Tl", "4g", 0, 0.1692, 0], ["Bi", "4h", 0, 0.3323, 0.5], ["U", "2c", 0, 0, 0.5], ["S", "4i", 0.2509, 0, 0.2948], ["S", "8j", 0.2311, 0.1614, 0.7047]], "relaxed_in": "r²SCAN+rVV10", "starting_structure": "a calculated one from the Alexandria database"}, "values": {"mean_charges_e": {"Tl": 0.64, "Bi": 1.37, "U": 2.1, "S": -1.02}, "mean_basin_volumes_Å3": {"Tl": 31.4, "Bi": 22.0, "U": 19.8, "S": 30.4}}, "ground_state": {"method": "r²SCAN+rVV10", "program": "our DFT code", "energy_above_hull_meV_per_atom": 28, "magnetic_order": "antiferromagnetic", "kind_of_order_is_decided_in_this_method": false}, "notes_on_the_results": {"notes": ["The basins leave out 2% of the cell, where the density is under 0.001 electrons per bohr³.", "The remaining notes are on the crystal's structure and ground state.", "The magnetic order is undecided, since the lowest states are too close to rank with confidence. The spins lie 7.0 Å or more apart and hardly couple, so they would be paramagnetic at all but the lowest temperatures.", "The gap depends on the order: in r²SCAN+rVV10 and on the same k-points, another state, with a net moment of 2.0 μB per formula unit, has a gap that is 0.07 eV narrower."]}, "run_times": {"this_property": ["Our DFT code, r²SCAN+rVV10 single point with Bader charges (22 atoms, 80 k-points, spin-polarised): 2.3 min on 16 vCPUs (AMD EPYC)."]}}